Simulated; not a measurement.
{"formula": "SrCa6Ir", "space_group": "C2/c", "property": "Mössbauer parameters", "of": {"nucleus": "193Ir"}, "method": {"name": "r²SCAN", "program": "our DFT code", "known_error": "In our tests its isomer shifts missed 7 measured ones by 0.12 mm/s on average, of a range of 2.5, but none was in an alloy."}, "notes": ["The parameters are for atoms at rest. They are calculated with harder PAW data than usual. Velocities are for the γ ray of 73 keV. The splitting has the sign of eQVzz, for the ground level's tabulated quadrupole moment Q of +751 mb (Stone, IAEA, INDC(NDS)-0833, 2021).", "The isomer shift is against Ir metal, from the density at the nucleus by a straight line that is fitted to the measured shifts of 7 sites. So few sites make the known error itself unsure, and five of them are complex ions, which we calculated in salts of our own choice. We have compared this nucleus's splitting with measurement in only one oxide, where they agreed.", "Spin–orbit coupling is left out, which can move the gradients at and beside Ir. In our tests it moved some heavy elements' by next to nothing, and Bi's in Bi₂Se₃ by over half.", "In our repeats, our DFT code's and VASP's largest splittings of this nucleus differed by over a quarter in 8 of 34 crystals."], "caution": "The crystal's structure or ground state is in some doubt; see the notes after the results.", "structure": {"cell": {"a": 13.891, "b": 6.966, "c": 13.726, "beta": 102.12}, "sites": [["Sr", "4e", 0, 0.0859, 0.25], ["Ca", "8f", 0.0776, 0.4084, 0.8974], ["Ca", "8f", 0.1506, 0.0748, 0.5371], ["Ca", "8f", 0.2137, 0.4167, 0.1718], ["Ir", "4c", 0.25, 0.25, 0]], "relaxed_in": "r²SCAN", "starting_structure": "a calculated one from the Alexandria database"}, "values": {"sites": {"Ir": {"isomer_shift_mm_per_s": 3.03}}}, "ground_state": {"method": "r²SCAN", "program": "our DFT code", "energy_above_hull_meV_per_atom": 21, "magnetic_order": "none"}, "notes_on_the_results": {"notes": ["At Ir, a coarser mesh of k-points changes the quadrupole splitting by 0.03 mm/s.", "By Löwdin's projections, Ir's d orbitals hold 8.40 electrons, and dxy + dx²−y² − (dxz + dyz)/2 − dz² is +0.01, with z along the axis of Vzz. These counts move charge from anions to cations, so they compare only between sites with like neighbours, and to about 0.03 electron. A positive imbalance makes Vzz more positive, but uneven p orbitals, which aren't counted, often outweigh it.", "The remaining notes are on the crystal's structure and ground state.", "No moments are counted, by the atomic spheres and the net moment, but the run that gives the ground state's energy is spin-polarised, which the real crystal may not be. Its spin density's absolute value adds up to 0.12 μB per atom. Other results here may be for a state without spin."]}, "run_times": {"this_property": ["Our DFT code, r²SCAN single point with electric field gradients, 2 runs (16 atoms, 800 eV cutoff): 59 s (147 k-points) and 1.7 min (300 k-points) on 16 vCPUs (AMD EPYC).", "Our DFT code, r²SCAN single point, 2 runs (16 atoms, 147 k-points, spin-polarised): 2.5 to 2.9 min each on 16 vCPUs (AMD EPYC).", "Together these used 2.2 vCPU-hours."]}}